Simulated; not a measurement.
{"formula": "KCuBr2F", "space_group": "P2_1/m", "property": "a calculation that gave no result", "of": {"calculation": "magnetocrystalline anisotropy", "settings": {"functional": "r2SCAN", "self-consistent": false}}, "method": {"name": "magnetocrystalline anisotropy, for the crystal as relaxed in r²SCAN+U+rVV10 (U = 3 eV on Cu)", "program": "dft"}, "notes": ["The remaining notes are on the crystal's structure and ground state.", "In our tests on five chlorides and bromides, the gap in r²SCAN with a U was up to 1.5 eV too narrow. We have tested no fluoride, whose gap may be several eV too narrow.", "r²SCAN+U+rVV10 can choose the wrong magnetic order, or give one to a crystal that really has none."], "caution": "The crystal's structure or ground state is in some doubt; see the notes after the results.", "structure": {"cell": {"a": 7.01, "b": 4.171, "c": 8.151, "beta": 106.79}, "sites": [["K", "2e", 0.1161, 0.25, 0.3256], ["Cu", "2e", 0.3672, 0.25, 0.7981], ["Br", "2e", 0.6065, 0.25, 0.3734], ["Br", "2e", 0.7086, 0.25, 0.957], ["F", "2e", 0.0954, 0.25, 0.696]], "relaxed_in": "r²SCAN+U+rVV10 (U = 3 eV on Cu)", "starting_structure": "a calculated one from the Alexandria database"}, "ground_state": {"method": "r²SCAN+U+rVV10", "program": "dft", "energy_above_hull_meV_per_atom": 47, "magnetic_order": "antiferromagnetic"}, "notes_on_the_results": {"notes": ["The anisotropy is not settled, since second variation couldn't be solved, and self-consistent runs alone aren't made for an order of so low a symmetry. The finest k-mesh has 36 points, with a smearing of 0.05 eV.", "The remaining notes are on the crystal's structure and ground state.", "The crystal's relaxation moved far from the starting structure."]}, "run_times": {"this_calculation": ["r²SCAN single point with force-theorem magnetic anisotropy, stopped by an error (20 atoms, 30 k-points, spin-polarised): 52 s on 16 vCPUs (Intel Xeon).", "r²SCAN single point, 2 runs (20 atoms, spin-polarised): 17 s (30 k-points) and 30 s (36 k-points) on 16 vCPUs (Intel Xeon).", "pymatgen, Ewald sums of magnetic dipoles: 1 s on 4 vCPUs (AMD EPYC).", "Together these used 26 vCPU-minutes."]}}